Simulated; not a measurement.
{"formula": "Cu2WTe4", "space_group": "I-42m", "property": "Pockels effect", "method": {"name": "r²SCAN perturbation theory for χ⁽²⁾, the Raman tensors and the Born charges, and r²SCAN+rVV10 finite displacements for the vibrations at Γ, in a clamped cell at 0 K and at low optical frequency", "program": "The DFT code, with our own scripts for combining those by Veithen, Gonze and Ghosez's formula", "known_error": "In our tests on three crystals whose gaps in r²SCAN are under 1.5 eV, CdSe's r was 0.9 times the measured one, GaAs's 1.4 times, and CuCl's had the wrong sign."}, "notes": ["r is in Voigt's notation, with x, y and z along a, b and c. Symmetry gives the entries that aren't listed, and all change sign in the inverted crystal.", "Each largest value is over all polarisations of the light and directions of the field. The field's sense, which isn't given, is the one that makes r positive, and its parts' signs follow that.", "A field E changes the refractive index n by −n³rE/2.", "Copper's filled 3d levels lie too high in r²SCAN, which often makes the gap far too narrow, so the electrons' response may be several times too large.", "The values leave out spin–orbit coupling.", "The remaining notes are on the crystal's structure and ground state.", "r²SCAN+rVV10 puts Cu's and Ag's filled d levels too high, so such a compound's gap is typically 0.6 to 1.1 eV too narrow, and can close.", "With spin–orbit coupling a gap in r²SCAN+rVV10 is usually too narrow, so it needn't be nearer the real one than the gap without."], "values": {"largest_r_pm_per_V": 4.66, "largest_n3r_pm_per_V": 157, "largest_n3r_over_the_permittivity_along_the_field_pm_per_V": 14.3, "of_the_largest_r": {"light_polarised": "at θ = 50° from z and φ = 45° from x", "field": "at θ = 64° from z and φ = 45° from x", "electrons_part_pm_per_V": 5.6, "ions_part_pm_per_V": -0.94, "clamped_permittivity_along_the_field": 11.3, "vibrations_that_give_most": [{"frequency_cm-1": 103, "part_pm_per_V": -0.7, "kinetic_energy": "68% on Te, 21% on W and 11% on Cu"}, {"frequency_cm-1": 74, "part_pm_per_V": -0.23, "kinetic_energy": "75% on Te and 23% on W"}, {"frequency_cm-1": 239, "part_pm_per_V": -0.12, "kinetic_energy": "44% on Te, 43% on W and 12% on Cu"}]}, "of_the_largest_n3r_over_the_permittivity": {"light_polarised": "at θ = 60° from z and φ = 45° from x", "field": "at θ = 45° from z and φ = 45° from x", "refractive_index": 3.262, "r_pm_per_V": 4.42, "electrons_part_pm_per_V": 5.41, "ions_part_pm_per_V": -0.98, "clamped_permittivity_along_the_field": 10.7, "vibrations_that_give_most": [{"frequency_cm-1": 103, "part_pm_per_V": -0.49, "kinetic_energy": "68% on Te, 21% on W and 11% on Cu"}, {"frequency_cm-1": 74, "part_pm_per_V": -0.46, "kinetic_energy": "75% on Te and 23% on W"}]}, "r_pm_per_V": {"r41": -4.28, "r63": -3.39}, "electrons_parts_pm_per_V": {"r41": -5.07, "r63": -4.33}, "ions_parts_pm_per_V": {"r41": 0.79, "r63": 0.94}, "refractive_indices_for_light_polarised": {"across c": 3.331, "along c": 3.077}}, "structure": {"cell": {"a": 5.728, "c": 11.866}, "sites": [["Cu", "4c", 0, 0.5, 0], ["W", "2a", 0, 0, 0], ["Te", "8i", 0.2509, 0.2509, 0.1326]], "relaxed_in": "r²SCAN+rVV10", "starting_structure": "a calculated one from the Alexandria database"}, "ground_state": {"method": "r²SCAN+rVV10", "program": "dft", "energy_above_hull_meV_per_atom": 34, "magnetic_order": "none"}, "notes_on_the_results": {"notes": ["The electrons' response keeps r²SCAN's own gap, which is about 0.8 eV on its k-mesh, though a mesh can miss the band edges. The cell is clamped, as above its acoustic resonances, so the part that a piezoelectric strain adds is left out.", "The product n³r is largest for about the same light and field as r.", "The remaining notes are on the crystal's structure and ground state.", "An estimate puts this formula's other structure higher. It rests on a stored DFT result in the DFT code's r²SCAN+rVV10."]}, "run_times": {"this_property": ["r²SCAN DFPT Raman tensors and χ⁽²⁾ with their ground state (7 atoms, 4×4×4 k-mesh, 9×9×9 k-mesh for the density and further k-points of its own for the field's response): 5.2 min on 16 vCPUs (Intel Xeon).", "r²SCAN+rVV10 finite-difference Γ-point phonons with their ground state (7 atoms, 147 k-points): 94 s on 16 vCPUs (Intel Xeon).", "r²SCAN DFPT permittivity and Born charges with their ground state (7 atoms, 147 k-points, further k-points of its own for the field's response): 31 s on 16 vCPUs (Intel Xeon).", "Together these used 1.9 vCPU-hours."]}}